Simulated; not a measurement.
{"formula": "InSb", "space_group": "F-43m", "property": "point defect", "of": {"defect": "Zn on In's site"}, "method": {"name": "HSE06 supercell at one k-point, with the atoms relaxed from where r²SCAN+rVV10 left them after a search in PBEsol, and corrected for its size, with r²SCAN+rVV10's changes of energy in a larger supercell of 128 atoms", "program": "VASP 6.6.1, with our DFT code for the band gap and the permittivities, and pydefect 0.10.1 for the correction", "known_error": "Only two deep acceptors' levels were checked, which were 0.06 and 0.13 eV deeper than measured; those tests had no larger supercell and no relaxation in the hybrid."}, "notes": ["Charges from +1 to −1 were calculated, in a supercell of 54 atoms whose images lie 13.8 Å apart. There, at one mean-value k-point, away from Γ, VASP relaxed six defect structures with PBEsol, and then, with r²SCAN+rVV10, the best at each charge that the defect held. A relaxation stops, often at its first step in the second functional, once it is predicted to gain under 4 meV more in the first or 8 meV in the second, and that gain is counted. One that runs out of steps may have up to 50 meV left. The size correction (after Kumagai and Oba) uses a static permittivity of 16.0, from our DFT code's perturbation theory with r²SCAN. That functional gives this crystal a direct gap of only 0.12 eV, so the permittivity is a rough one, from a coarse k-mesh that avoids the points of high symmetry.", "Only the nearest neighbours are listed, so longer bonds may be left out.", "A shallow level's depth isn't the hybrid's own, since the model takes its mass and permittivity from the study in r²SCAN.", "The remaining notes are on the crystal's structure and ground state.", "With spin–orbit coupling a gap in r²SCAN+rVV10 is usually too narrow, so it needn't be nearer the real one than the gap without."], "caution": "Some of these results are doubtful; see the notes after them.", "values": {"host_band_gap_eV": 0.36, "stable_charges": [0, -1], "transition_levels": [{"charges": "0/-1", "above_valence_band_eV": 0.02, "below_conduction_band_eV": 0.35, "kind": "shallow acceptor"}]}, "measured": ["Measured on InSb (F-43m): defect level above the valence band 10 meV (for Zn, acceptor).", "Measured on InSb (F-43m): defect level above the valence band 0.00781 eV (for Zn, acceptor).", "Measured on InSb (F-43m): defect level above the valence band 9.1 meV, or 0.0091 eV (for Zn, acceptor, In site, far-infrared absorption).", "Measured on InSb (F-43m): defect level above the valence band 9.86 meV (for Zn, acceptor, In site).", "Measured on InSb (F-43m): defect level above the valence band 0.18 kcal/mol (for Zn, acceptor).", "Measured on InSb (F-43m): defect level above the valence band 0.0091 eV (for Zn, acceptor)."], "structure": {"cell": {"a": 6.521}, "sites": [["In", "4a", 0, 0, 0], ["Sb", "4c", 0.25, 0.25, 0.25]], "relaxed_in": "r²SCAN+rVV10", "starting_structure": "a measured one from the Crystallography Open Database"}, "ground_state": {"method": "r²SCAN+rVV10", "program": "our DFT code", "energy_above_hull_meV_per_atom": 0, "magnetic_order": "none"}, "notes_on_the_results": {"notes": ["VASP then relaxed the perfect cell and two of the defect's structures in HSE06, on the same lattice but without dispersion forces. The perfect cell's atoms hardly moved. The valence-band top is the perfect cell's highest level, moved by r²SCAN's step from its k-point to the true top, and the gap of 0.4 eV is HSE06's by our DFT code. Spin–orbit coupling is left out, and may narrow that gap by up to a few tenths of an eV.", "With r²SCAN+rVV10, VASP also relaxed the states that are stable or nearly so in a larger supercell, of 128 atoms whose images lie 18.4 Å apart, and corrected them likewise. That changed their energies by 0.00 eV at −1. HSE06 wasn't run in that cell, and its energies at those charges are given the same changes.", "As the Fermi level rises through the gap, the defect's charge goes from 0 to −1. (0/−1) is shallow: no deeper state of its hole was found, and a hydrogen-like model with a calculated band mass of 0.31 free-electron masses binds it by roughly 0.016 eV. No positive state was found to be stable in the gap.", "Counting from the valence-band top, the study from r²SCAN+rVV10's energies, in the same gap, has (0/−1) shallow, about 0.016 eV from the valence-band top by a hydrogen-like model.", "At a charge of −1, it has 4 Sb at 2.67 Å, where In had 4 Sb at 2.82 Å.", "In HSE06 some of the charge is in a band at a charge of 0, so that state is left out.", "The defect's own relaxation in HSE06 gained 0.02 eV at −1.", "These further numbers aren't settled. A state at a charge of 0 isn't counted, since some of the charge is in a band. If it is counted, then by HSE06's own states, at 0 and −1, (0/−1) lies 0.11 eV above the valence-band top. The energy of so spread a hole depends on the cell. At its one k-point, the perfect crystal's highest filled level lies 0.11 eV below the valence-band top, and the hole gains up to 0.07 eV by exchange with itself.", "The remaining notes are on the crystal's structure and ground state.", "In r²SCAN+rVV10, a gap as narrow as this crystal's is often half the real one, or less."]}, "run_times": {"this_property": ["Our DFT code, r²SCAN single point, 2 runs (2 atoms): 3 s (8×8×8 k-mesh) and 7 s (5×5×5 k-mesh) on 4 vCPUs (Intel Xeon).", "Our DFT code, r²SCAN single point with band energies, 4 runs (2 atoms, 7×7×7 k-mesh): from 4 s (bands at 4 k-points) to 12 s (bands at 2 k-points) on 4 vCPUs (Intel Xeon), summing to 30 s.", "Our DFT code, HSE06 single point (2 atoms, 6×6×6 k-mesh): 5 s on 16 vCPUs (Intel Xeon).", "Our DFT code, HSE06 single point with band energies, 3 runs (2 atoms, 6×6×6 k-mesh, bands at 2 k-points): 9 to 46 s each on 16 vCPUs (Intel Xeon), summing to 65 s.", "Our DFT code, r²SCAN DFPT permittivity and Born charges with their ground state (2 atoms, 5×5×5 k-mesh): 37 s on 4 vCPUs (Intel Xeon).", "Our DFT code, r²SCAN DFPT Γ-point phonons with their ground state (2 atoms, 5×5×5 k-mesh): 40 s on 4 vCPUs (Intel Xeon).", "pydefect, finite-size charge corrections, 7 runs: 2 to 3 s each on 4 vCPUs (AMD EPYC), summing to 17 s.", "Its runs, timed or not, include those on the perfect crystal, and the semilocal search for the defect's structures."]}}